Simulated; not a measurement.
{"formula": "Co5Ni4", "space_group": "I4/mmm", "property": "surface energy and work function", "of": {"face": "(3 0 1)", "termination": "Co5Ni4, with Co5Ni4 at 2.01 Å beneath it as cut"}, "method": {"name": "r²SCAN on a slab", "program": "dft", "known_error": "In our r²SCAN tests on four faces of Fe and Ni, work functions were 0.25 to 1.0 eV too low, and Fe's mean surface energy matched measurement; other magnets' are untested."}, "notes": ["The slab was started in the crystal's magnetic order, and no other was tried at the face.", "The surface stress is rough: in our test on one face of a metal, it went from 0.8 to 1.9 N/m with the mesh and the thickness.", "The moments are sizes, for each element's outermost atoms, however deep those lie. Each is within a sphere whose radius is about 0.4 of its atom's shortest bond, so a change in that bond at the face changes the value by that alone.", "The slab is bare and stoichiometric. A learned potential (PET-OMat) chose its cut and starting positions, from which r²SCAN relaxed it. A reconstruction may have been missed, and no other thickness was tried.", "The remaining notes are on the crystal's structure and ground state.", "r²SCAN puts the magnetic metals Cr, Fe and Co too low in energy beside many of their compounds, so one that has been made can seem unstable, most of all where that element is among its competing phases.", "r²SCAN can give a metal moments that are too large, or that the real one lacks, and can choose the wrong order."], "values": {"surface_energy_J_per_m2": 2.27, "work_function_eV": 4.97, "tensile_surface_stress_averaged_over_directions_N_per_m": 2.2, "outer_atoms_move_out_from_slab_middle_A": {"Ni": 0.0, "Co": -0.06}, "moment_within_spheres_of_topmost_atoms_μB": {"Ni": 0.81, "Co": 2.03}, "their_moment_within_spheres_in_the_crystal_μB": {"Ni": 0.7, "Co": 1.97}}, "structure": {"cell": {"a": 7.368, "c": 3.514}, "sites": [["Co", "2a", 0, 0, 0], ["Co", "8h", 0.3341, 0.3341, 0], ["Ni", "8i", 0.3337, 0, 0]], "relaxed_in": "r²SCAN", "starting_structure": "a calculated one from the Alexandria database", "slab": {"atoms": 54, "thickness_A": 12.1, "surface_cell": {"a": 7.37, "b": 7.41, "gamma": 60.2}}}, "ground_state": {"method": "r²SCAN", "program": "dft", "energy_above_hull_meV_per_atom": 24, "magnetic_order": "ferromagnetic"}, "notes_on_the_results": {"notes": ["The cut breaks 29.5 Co–Ni (2.46 to 2.47 Å), 16.9 Co–Co (2.44 to 2.48 Å) and 10.6 Ni–Ni (2.45 to 2.47 Å) bonds per nm², for the two new faces together."]}, "run_times": {"this_property": ["The learned potential PET-OMat, first guess at the structure, which DFT may not use (9 atoms): 10 s on 4 vCPUs (AMD EPYC).", "The learned potential PET-OMat, screening and relaxations of candidate slabs, 3 runs (at most 96 atoms): from 52 s (1 face) to 74 s (13 faces) on 16 vCPUs (Intel Xeon), summing to 3.1 min.", "r²SCAN relaxation in a fixed cell, 2 runs (spin-polarised, cell with vacuum): 47 s (27 atoms, 55 k-points, 5 steps) and 4.3 min (54 atoms, 25 k-points, 4 steps) on 16 vCPUs.", "r²SCAN relaxation in a fixed cell (18 atoms, 121 k-points, spin-polarised, cell with vacuum, 5 steps): 3.0 min on 4 vCPUs (Intel Xeon 6975P-C).", "r²SCAN single point, 5 runs (spin-polarised): from 53 s (18 atoms, 256 k-points, cell with vacuum) to 3.4 min (54 atoms, 64 k-points, cell with vacuum) on 16 vCPUs (AMD EPYC), summing to 9.5 min.", "r²SCAN single point (9 atoms, 2,112 k-points, spin-polarised): 2.7 min on 4 vCPUs (Intel Xeon 6975P-C).", "r²SCAN relaxation in a fixed cell (54 atoms, 30 k-points, spin-polarised, cell with vacuum, 4 steps): 4.1 min on 16 vCPUs (Intel Xeon).", "r²SCAN single point, 2 runs (spin-polarised): 4.2 min (18 atoms, 1,152 k-points) and 6.2 min (54 atoms, 64 k-points, cell with vacuum) on 16 vCPUs (Intel Xeon).", "Together these used 9.0 vCPU-hours.", "These runs were for 4 cuts of its faces together."]}}